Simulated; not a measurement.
{"formula": "C12H16N6Zn", "space_group": "Fddd", "property": "lattice thermal conductivity", "of": {"temperature_K": 600}, "method": {"name": "the phonons' Boltzmann equation with three-phonon, four-phonon and isotope scattering, and wave-like tunnelling between branches, on forces from r²SCAN+rVV10", "program": "The DFT code, phono3py 4.13 and FourPhonon 1.3, with our own scripts for the force constants", "known_error": "In our tests near 300 K, some in PBEsol, crystals that were too anharmonic for this method or had imaginary modes came out at 0.3 to 4 times the measured value."}, "notes": ["An element's sites are numbered in the order in which the structure lists them.", "Wavevectors q are in the reciprocal axes of the conventional cell.", "The remaining notes are on the crystal's structure and ground state.", "In a crystal of molecules, the gap in r²SCAN+rVV10 was typically 35 to 45% narrower than by G₀W₀ in our tests."], "caution": "Some of these results are doubtful; see the notes after them.", "values": {"conductivity_W_per_m_K": null}, "structure": {"origin_choice": 2, "cell": {"a": 7.293, "b": 16.014, "c": 21.84}, "sites": [["Zn", "8a", 0.125, 0.125, 0.125], ["C", "16g", 0.125, 0.125, 0.2757], ["C", "16g", 0.125, 0.125, 0.3399], ["C", "32h", 0.0367, 0.0123, 0.7133], ["C", "32h", 0.0374, 0.0557, 0.2464], ["N", "16g", 0.125, 0.125, 0.3933], ["N", "32h", 0.0203, 0.0495, 0.187], ["H", "32h", 0.0383, 0.2443, 0.4246], ["H", "32h", 0.0744, 0.2923, 0.9379], ["H", "32h", 0.1064, 0.0593, 0.7407], ["H", "32h", 0.1325, 0.2635, 0.5701]], "relaxed_in": "r²SCAN+rVV10", "starting_structure": "a measured one from the Crystallography Open Database"}, "ground_state": {"method": "r²SCAN+rVV10", "program": "dft", "energy_above_hull_meV_per_atom": 150, "magnetic_order": "none"}, "notes_on_the_results": {"notes": ["The conductivity isn't settled, since the calculation gives its phonons a mean width of 56.6% of their frequencies, counting none as over 100%, which is too wide for the method, whose limit is 8%. That width may be the method's error, since the crystal has stiff bonds, with phonons up to 3441 cm⁻¹, and where such bonds swing, as in a molecular ion, this method can overstate four-phonon scattering. Without four-phonon scattering, whose calculated rates are unsure once they are so high, the mean width would be 7.4%. The fitted force constants give no imaginary phonon.", "Much of the heat would pass by tunnelling between modes, which this method overestimates in a crystal of weakly bound layers, chains or molecules. The solution itself came to 3.38 W/(m K), as a mean over directions. That and the figures below may be far off, and count as no values. In our tests, crystals that were too anharmonic mostly came out at 0.4 to 0.9 times their measured conductivities, but CuI at 4 times. The force constants were fitted to the forces in 36 randomly displaced supercells, with Born charges found by perturbation theory with r²SCAN.", "By direction, the solution came to 3.24 W/(m K) along a, 2.86 along b and 4.03 along c. The lowest isn't settled, since much of it is tunnelling between modes, which this method overestimates across weakly bound layers or chains. The middle principal value, 3.24, may be too high, since 99% of it is tunnelling between modes, which this method overestimates across weakly bound chains or molecules.", "The heat capacity is 2.79 MJ/(m³ K). In displacements as large as classical thermal motion's, the cubic forces are 19% of the harmonic ones. The strongest bonds set that figure, which says little of a loosely held atom. Over all the modes, most of which carry little heat, the phonons' widths are on average 56.6% of their frequencies, and would be 7.4% without four-phonon scattering. Four-phonon collisions make 55% of the scattering of those that carry the heat.", "Half of the heat is carried by phonons below 34 cm⁻¹, and nine tenths below 456, in a spectrum that reaches 3441 and whose widest gap runs from 2225 to 3025. Half is carried by free paths of over 1.4 nm, in modes that hold 0.22% of the heat capacity. Half is carried by phonons that are faster than 1.8 km/s, and half by those that live longer than 0.85 ps. These medians follow whichever modes still carry the heat, so more scattering can raise them.", "By frequency, in steps of 200 cm⁻¹ from zero, the shares of the heat are 89, 1, 3, 1, 0 and 2%, with 4% above 1200. By branch, counted from the lowest at each wavevector, the first 6 carry 22, 30, 8, 4, 15 and 2%, and the other 204 together 19%.", "These are the 8 modes with the largest shares of the heat on this mesh of 180 wavevectors, each with its number of equivalent wavevectors, its frequency, speed and lifetime, and their joint share: branch 2 at q = (1/5, 0, 1/3), ×4, 25 cm⁻¹, 2.4 km/s, 1.8 ps, 8.1%; branch 5 at q = (1/5, 0, 2/3), ×4, 50 cm⁻¹, 3.0 km/s, 1.6 ps, 7.7%; branch 3 at q = (0, 0, 1/3), ×2, 26 cm⁻¹, 5.0 km/s, 0.85 ps, 4.8%; branch 1 at q = (1/5, 1/3, 1/3), ×8, 23 cm⁻¹, 1.8 km/s, 1.0 ps, 4.1%; branch 2 at q = (1/5, 0, 2/3), ×4, 31 cm⁻¹, 2.4 km/s, 1.2 ps, 3.9%; branch 1 at q = (1/5, 0, 1/3), ×4, 19 cm⁻¹, 2.0 km/s, 1.1 ps, 3.6%; branch 2 at q = (1/5, 0, 0), ×2, 16 cm⁻¹, 1.7 km/s, 2.2 ps, 3.3%; branch 5 at q = (0, 0, 2/3), ×2, 49 cm⁻¹, 3.8 km/s, 0.94 ps, 3.0%. The modes nearest Γ also stand for the longer waves that the mesh misses, so their shares, and those of the lowest frequencies, depend on the mesh. The four-phonon rates are sampled at random, so the lifetime and share of a mode that is scattered mostly that way can be far off.", "It would be 6% higher without four-phonon scattering, the same with one isotope of each element, and the same by relaxation times. Tunnelling between modes gives 99% of it, or 3.3 W/(m K), which is left out of the shares of the heat above. In grains of 100 nm, whose walls scatter every phonon, it is 3.38 W/(m K), or 100% as much. That includes 3.3 W/(m K) of tunnelling, which was calculated again with the walls' scattering added to the modes' widths. Of the heat in those grains, tunnelling aside, half is carried below 35 cm⁻¹ and nine tenths below 465, and the lowest three branches carry 60%. Tunnelling isn't calculated again for the mean values without four-phonon scattering and with one isotope of each element, but is held at 3.3 W/(m K).", "By the fitted force constants, the lowest optical mode at Γ is 50 cm⁻¹, moving the atoms mostly along b, with 47% of its kinetic energy on Zn, 30% on N (25% on N2) and 18% on C; and the lowest mode of the waves that double the cell, at the zone-boundary point q = (0, 0, 1), is 24 cm⁻¹, moving the atoms mostly along a, with 42% of its kinetic energy on C (14% on C3 and 12% on C4), 30% on N (16% on N2 and 14% on N1) and 23% on Zn. Under 40 cm⁻¹ the fit can be off by tens of cm⁻¹, and can hide a weak instability. A mode can be low because its atoms are heavy, so these shares needn't show which atom is held most loosely.", "At 600 K its phonons are strongly damped. Heat then also shifts their frequencies, which is left out, and can change the value by a third or more. The widths and the four-phonon share may be too high, and the conductivity too low, since the crystal has stiff bonds, with phonons up to 3441 cm⁻¹, and where such bonds swing, as in a molecular ion, this method can overstate four-phonon scattering. Hydrogen's zero-point motion is large, and its effect on the force constants is left out. In our test, r²SCAN gave LiH 1.5 times its measured conductivity, and NaH 3 times a pressed pellet's.", "In its harmonic spectrum, by frozen waves, a mode at Γ or on the zone's boundary is too soft, beside the calculation's noise, to be sure of its frequency or that it's real.", "The remaining notes are on the crystal's structure and ground state.", "Its volume ends 6% smaller than in the measured structure from which it began. The calculation leaves out thermal and zero-point expansion."]}, "run_times": {"this_property": ["Drawing of randomly displaced supercells: 9 s on 4 vCPUs (AMD EPYC).", "r²SCAN+rVV10 single point, 40 runs: from 5 s (210 atoms, 1 k-point) to 42 s (350 atoms, 4 k-points) on 16 vCPUs, summing to 8.8 min.", "r²SCAN DFPT permittivity and Born charges with their ground state (70 atoms, 24 k-points, further k-points of its own for the field's response): 33 s on 16 vCPUs (Intel Xeon).", "phono3py and FourPhonon, phonon Boltzmann transport with three-phonon scattering and randomly sampled four-phonon processes, after a fit of force constants to given forces (70 atoms, 180 three-phonon q-points): 45 min on 32 vCPUs (AMD EPYC).", "Together these used 27 vCPU-hours."]}}